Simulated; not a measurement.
{"formula": "TbCo12B6", "space_group": "R-3m", "property": "Bader charges", "method": {"name": "r²SCAN, with Bader's analysis of the density", "program": "our DFT code", "known_error": "In our tests on ten compounds of lanthanides with 4f in the core, our DFT code's charge on the lanthanide was 0.03 to 0.08 e higher than VASP's, and no other element's differed by more."}, "notes": ["Sites are numbered by element in the order of the structure's list, and are given only where an element's atoms differ by 0.05 e or more.", "A Bader charge is not an oxidation state: in a salt it's usually smaller, and in an alloy it also counts how the atoms share the space.", "Our own script averages the atoms' charges, and gives any maximum of the density on a bond between two like atoms of a non-metal or metalloid to those atoms.", "Electrons between the atoms, as in an electride, count as an atom's unless the density has a maximum there.", "The remaining notes are on the crystal's structure and ground state.", "Tb is calculated as trivalent, with its 4f electrons held in the core, so their moment and levels are left out. Its PAW file is pslibrary's, regenerated with an added f projector that was set by agreement with VASP.", "r²SCAN puts the magnetic metals Cr, Fe and Co too low in energy beside many of their compounds, so one that has been made can seem unstable, most of all where that element is among its competing phases.", "r²SCAN can give a metal moments that are too large, or that the real one lacks, and can choose the wrong order."], "values": {"mean_charges_e": {"Tb": 1.75, "Co": 0.04, "B": -0.38}, "charges_of_unlike_sites_e": {"Co1": -0.03, "Co2": 0.12}, "mean_basin_volumes_Å3": {"Tb": 15.8, "Co": 10.3, "B": 7.7}}, "structure": {"cell": {"a": 9.343, "c": 7.357}, "sites": [["Tb", "3a", 0, 0, 0], ["Co", "18g", 0.3674, 0, 0.5], ["Co", "18h", 0.0907, 0.9093, 0.3671], ["B", "18h", 0.1492, 0.8508, 0.6199]], "relaxed_in": "r²SCAN", "starting_structure": "a calculated one from the Materials Project"}, "ground_state": {"method": "r²SCAN", "program": "our DFT code", "energy_above_hull_meV_per_atom": 20, "magnetic_order_without_4f_moments": "ferromagnetic"}, "run_times": {"this_property": ["Our DFT code, r²SCAN single point with Bader charges (19 atoms, 1,024 k-points, spin-polarised): 1.7 min on 16 vCPUs (AMD EPYC)."]}}